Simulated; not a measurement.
{"formula": "Bi3B5O12", "space_group": "Pnma", "property": "point defect", "of": {"defect": "B vacancy", "site": ["B", "8d", 0.1285, 0.5954, 0.2313]}, "method": {"name": "HSE06 supercell at one k-point, with the atoms held where r²SCAN+rVV10 left them after a search in PBEsol, and corrected for its size", "program": "VASP 6.6.1, with our DFT code for the band gap and the permittivities, and pydefect 0.10.1 for the correction"}, "notes": ["Only the nearest neighbours are listed, so longer bonds may be left out.", "The remaining notes are on the crystal's structure and ground state.", "Without spin–orbit coupling, a wide gap in r²SCAN+rVV10 of an oxide of Bi is typically within about 10% of the measured edge of absorption.", "With spin–orbit coupling a gap in r²SCAN+rVV10 is usually too narrow, so it needn't be nearer the real one than the gap without."], "caution": "Some of these results are doubtful; see the notes after them.", "structure": {"cell": {"a": 6.524, "b": 7.714, "c": 18.446}, "sites": [["Bi", "4c", 0.0374, 0.25, 0.1857], ["Bi", "8d", 0.0136, 0.5149, 0.5968], ["B", "4c", 0.2043, 0.25, 0.9888], ["B", "4c", 0.3315, 0.25, 0.4812], ["B", "4c", 0.4352, 0.25, 0.6109], ["B", "8d", 0.1285, 0.5954, 0.2313], ["O", "4c", 0.0291, 0.25, 0.0405], ["O", "4c", 0.1378, 0.25, 0.9141], ["O", "4c", 0.1849, 0.25, 0.4265], ["O", "4c", 0.276, 0.25, 0.5532], ["O", "4c", 0.3399, 0.25, 0.1476], ["O", "4c", 0.3789, 0.25, 0.7692], ["O", "8d", 0.1126, 0.5932, 0.1569], ["O", "8d", 0.1488, 0.057, 0.2666], ["O", "8d", 0.1739, 0.5914, 0.5011]], "relaxed_in": "r²SCAN+rVV10", "starting_structure": "a calculated one from the Materials Project"}, "values": {"host_band_gap_eV": 4.7, "stable_charges": [1, 0, -1, -3], "transition_levels": [{"charges": "+1/0", "above_valence_band_eV": 1.13, "below_conduction_band_eV": 3.56}, {"charges": "0/-1", "above_valence_band_eV": 1.3, "below_conduction_band_eV": 3.39}, {"charges": "-1/-3", "above_valence_band_eV": 1.6, "below_conduction_band_eV": 3.1}]}, "ground_state": {"method": "r²SCAN+rVV10", "program": "our DFT code", "energy_above_hull_meV_per_atom": 16, "magnetic_order": "none"}, "notes_on_the_results": {"notes": ["Charges from +1 to −3 were calculated, in a supercell of 160 atoms whose images lie 10.1 Å apart. There, at one mean-value k-point, away from Γ, VASP relaxed 38 defect structures with PBEsol, and then, with r²SCAN+rVV10, the best at each charge that the defect held. A relaxation stops, often at its first step in the second functional, once it is predicted to gain under 4 meV more in the first or 8 meV in the second, and that gain is counted. One that runs out of steps may have up to 50 meV left. The size correction (after Kumagai and Oba) uses a static permittivity of 9.3 to 16.3 by axis. Of two sites it is on the one that is lowest at a charge of −3, by 1.81 eV in PBEsol. Its other charges were started only there, and on another site its levels may differ. Of the four sites that B has, only three were calculated.", "VASP then ran HSE06 on five of the defect's structures and on the perfect cell, with the atoms held. Those are the states that were stable in r²SCAN or might become so, and the hybrid hasn't tested any other charge. The valence-band top is the perfect cell's highest level, moved by r²SCAN's step from its k-point to the true top, and the gap of 4.7 eV is HSE06's by our DFT code. These values leave out spin–orbit coupling, which narrows the ground state's gap by 0.42 eV.", "As the Fermi level rises through the gap, the defect's charge goes from +1 to 0, then −1, then −3. (+1/0) lies 1.13 eV above the valence-band top and 3.56 eV below the conduction-band bottom. (0/−1) lies 1.30 eV above the valence-band top and 3.39 eV below the conduction-band bottom. (−1/−3) lies 1.60 eV above the valence-band top and 3.10 eV below the conduction-band bottom. It takes more than one electron at once (negative U), and there the charge −2 lies 0.22 eV higher.", "Counting from the valence-band top, the study from r²SCAN+rVV10's energies, in the same gap, has (+1/0) at 0.92 eV; (0/−1) at 1.21 eV; (−1/−3) at 1.49 eV.", "At a charge of −3, one O atom nearby moves 1.4 Å away from the site, and then has 2 B at 1.37 to 1.52 Å. At a charge of −1, one O atom nearby moves 1.5 Å away from the site, and then has 2 B at 1.37 to 1.49 Å, while one other O atom moves 1.0 Å towards the site, and two O have formed a bond of 1.50 Å. At a charge of 0, with one unpaired electron and 93% of the atoms' spin on two O, one O atom nearby moves 1.4 Å away from the site, and then has 2 B at 1.36 to 1.51 Å, while one other O atom moves 1.1 Å towards the site, and two O have formed a bond of 1.35 Å. At a charge of +1, one O atom nearby moves 1.6 Å, into the empty site, and then has 2 O at 1.46 Å.", "At a charge of 0, HSE06 leaves a force of 1.1 eV/Å, net of any in the perfect cell, on an atom, so that state might gain up to some tenths of an eV by relaxing.", "It didn't settle on every site, so a lower one may have been missed. At a charge of −1 or above, the vacancy's holes can bond the anions around it in many ways. So further starting structures brought those anions together, or moved one towards the empty site. The most promising new structures, if any, were also relaxed in r²SCAN+rVV10, and count where it finds them clearly lower. A still lower one isn't ruled out.", "The charge 0 is stable by only 0.09 eV, which is within this method's error, so it may not be stable at all. In such a compound of Bi, HSE06's gap may be too wide as well as too narrow, and the levels' depths err with it.", "The remaining notes are on the crystal's structure and ground state.", "The ground state's band edges weren't searched for again with spin–orbit coupling, so its gap with that may be too wide."], "on_the_method": {"known_error": "This sort of defect wasn't checked systematically, but donors' levels deeper than 0.1 eV were 0.3 eV from measured ones on average, and anion vacancies' 0.5 eV."}}, "run_times": {"this_property": ["Our DFT code, r²SCAN single point, 2 runs (80 atoms): 17 s (12 k-points) and 36 s (48 k-points) on 16 vCPUs (AMD EPYC).", "Our DFT code, r²SCAN single point with band energies, 3 runs (80 atoms, 12 k-points): from 23 s (bands at 7 k-points) to 51 s (bands at 22 k-points) on 16 vCPUs, summing to 1.7 min.", "Our DFT code, HSE06 single point with band energies (80 atoms, 9 k-points, bands at 5 k-points): 8.7 min on 32 vCPUs (AMD EPYC).", "Our DFT code, r²SCAN single point with band energies (80 atoms, 30 k-points, bands at 4 k-points): 28 s on 16 vCPUs (Intel Xeon Platinum 8375C).", "Our DFT code, r²SCAN DFPT Γ-point phonons, permittivity and Born charges with their ground state (80 atoms, 12 k-points, further k-points of its own for the field's response): 4.8 min on 16 vCPUs (AMD EPYC).", "pydefect, finite-size charge corrections, 45 runs: 2 to 4 s each on 4 vCPUs, summing to 2.4 min.", "Its runs, timed or not, include those on the perfect crystal, and the semilocal search for the defect's structures."]}}